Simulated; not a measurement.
{"formula": "CsYZnSe3", "space_group": "Cmcm", "property": "the gap in a hybrid made for molecules, with unscreened exchange at long range", "method": {"name": "a long-range corrected hybrid, starting from the crystal as relaxed in r²SCAN+rVV10", "program": "dft", "settings": {"hybrid": "CAM-B3LYP"}, "run_in": "CAM-B3LYP", "as_run": ["The DFT code calculated the crystal as relaxed in r²SCAN+rVV10, with no atom moved, in CAM-B3LYP, which has 19% exact exchange at short range and 65% at long range, with parameters fitted to molecules."], "in_general": "CAM-B3LYP (Yanai et al., 2004) and LC-ωPBE (Vydrov and Scuseria, 2006) lack a crystal's screening. Spin–orbit coupling and zero-point motion are left out. Allowing for those, in our tests CAM-B3LYP's gaps were 1 to 3 eV too wide in semiconductors and main-group oxides, and LC-ωPBE's 4 to 5, reaching 5 and 7 with partly filled d shells. CAM-B3LYP was within about 1 eV in alkali halides and alkaline-earth fluorides. The DFT code gives the levels and the moments. Our own scripts find the band edges, taking levels between the k-mesh's points from a like hybrid of shorter range."}, "notes": ["The DFT code calculated the crystal as relaxed in r²SCAN+rVV10, with no atom moved, in CAM-B3LYP, which has 19% exact exchange at short range and 65% at long range, with parameters fitted to molecules."], "structure": {"cell": {"a": 4.129, "b": 15.784, "c": 10.908}, "sites": [["Cs", "4c", 0, 0.2589, 0.25], ["Y", "4a", 0, 0, 0], ["Zn", "4c", 0, 0.5409, 0.25], ["Se", "4c", 0, 0.946, 0.25], ["Se", "8f", 0, 0.3807, 0.5587]], "relaxed_in": "r²SCAN+rVV10", "starting_structure": "a measured one from the Crystallography Open Database"}, "values": {"band_gap_by_CAM-B3LYP_in_eV": 5.79}, "notes_on_the_results": {"notes": ["Band gap (CAM-B3LYP): 5.79 eV, direct, at Γ. The conduction bands are as low at the zone-boundary point k = (0, 1, 0), to within 0.01 eV. r²SCAN+rVV10's own gap is 2.55 eV, and its least direct gap is 2.60 eV. Here k is in the reciprocal axes of the conventional cell."]}, "run_times": {"this_calculation": ["CAM-B3LYP single point (12 atoms, 48 k-points): 90 s on 16 vCPUs (AMD EPYC).", "The DFT code, double-range-separated hybrid single point with band energies (12 atoms, 48 k-points, bands at 1 k-point): 4.8 min on 16 vCPUs (AMD EPYC).", "Together these used 1.7 vCPU-hours."]}}